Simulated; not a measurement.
{"formula": "KCoCdH6", "space_group": "P312", "property": "refractive index and optical absorption", "method": {"name": "r²SCAN by independent particles, moved to HSE06's gap, without excitons, local fields, phonons or spin–orbit coupling", "program": "dft"}, "notes": ["The onsets share the error of HSE06's gap. In our tests on eight compounds of Cr, Fe, Co or Ni without moments, HSE06's gap was always wider than the measured one, by 0.5 to 2.3 eV, about as much as it lay above plain r²SCAN's.", "Coordinates of k are in the reciprocal axes of the conventional cell.", "The remaining notes are on the crystal's structure and ground state.", "The gap in r²SCAN is typically 20 to 30% too narrow, by our tests.", "r²SCAN puts the magnetic metals Cr, Fe and Co too low in energy beside many of their compounds, so this crystal's energy above the hull may be too high."], "caution": "Some of these results are doubtful; see the notes after them.", "values": {"refractive_index_at_long_wavelengths": 1.84, "electronic_permittivity": 3.39, "refractive_index_at_589_nm": 1.88, "refractive_index_at_589_nm_by_polarisation": {"across c": 1.94, "along c": 1.76}, "birefringence_at_long_wavelengths": 0.159, "birefringence_at_589_nm": 0.18, "abbe_number": 29, "onset_of_direct_absorption_at_1_per_μm_eV": 4.15, "onset_above_band_gap_eV": 0.72, "onset_of_direct_absorption_at_10_per_μm_eV": 5.97, "direct_absorption_at_589_nm_per_μm": 0, "efficiency_of_an_ideal_solar_cell_0.5_μm_thick_by_direct_absorption_percent": 0.0}, "structure": {"cell": {"a": 4.724, "c": 5.567}, "sites": [["K", "1a", 0, 0, 0], ["Co", "1d", "1/3", "2/3", 0.5], ["Cd", "1f", "2/3", "1/3", 0.5], ["H", "6l", 0.0811, 0.4126, 0.3271]], "relaxed_in": "r²SCAN", "starting_structure": "a calculated one from the Alexandria database"}, "ground_state": {"method": "r²SCAN", "program": "dft", "energy_above_hull_meV_per_atom": 6, "magnetic_order": "none"}, "notes_on_the_results": {"notes": ["The shift to HSE06's gap, of 1.87 eV, is probably set by d or f levels. It would then be false for the other transitions, and this spectrum far from the real one.", "Every transition is moved up by 1.87 eV, which makes the least direct gap 4.12 eV, as in HSE06. The band gap in HSE06 is 3.43 eV, and without phonons nothing is absorbed between the two.", "The transition across r²SCAN's least direct gap, at a point near k = (0.33, 0.33, 0.42), is weak: its Kane energy 2|p|²/m is 0.09 eV, as a mean over polarisations (0.13 across c and 0.00 along c). The first transition at that point whose mean Kane energy is 1 eV or more lies 1.90 eV higher.", "Some polarisation reaches 1 per μm at 4.13 eV, and at 4.80 eV all of them do, a spread of 0.67 eV. By axis, it is first reached at 4.13 eV across c and 4.80 eV along c.", "Up to 11 eV, the mean ε₂, smoothed by 0.1 eV, has peaks of 6.1 at 7.1 eV, 3.8 at 8.6 eV and 4.3 at 10.0 eV.", "Spin–orbit coupling, which is left out, narrows the band gap by 0.05 eV, and may move the onsets by as much.", "If this gap lies between the filled and the empty d levels of Co, HSE06 may overstate it, since in pyrite it sets such levels over 1 eV farther apart than GW does (Zhang and Jiang, 2021, Front. Chem. 9, 747972). The onsets would then be too high, and the index too low."], "on_the_method": {"known_error": "In our test on pyrite, in which so large a shift was set by d levels, this method put the edge of absorption over 1 eV too high."}}, "run_times": {"this_property": ["HSE06 single point with band energies (9 atoms, 100 k-points, bands at 4 k-points): 8 s on 16 vCPUs (AMD EPYC).", "r²SCAN single point with independent-particle optics (9 atoms, 180 k-points, 57 bands, k·p interpolation between the k-points): 28 s on 4 vCPUs (Intel Xeon).", "r²SCAN single point with independent-particle optics (9 atoms, 180 k-points, 1 k-point for the optics, 18 empty bands): 12 s on 4 vCPUs (Intel Xeon).", "Together these used 4.8 vCPU-minutes."]}}